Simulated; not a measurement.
{"material": "amorphous Al₂Hf₂O₇ on InAs", "family": "amorphous insulators on silicon, germanium and other cubic channels", "design": {"channel": "InAs", "host": "Al", "guest": "Hf", "share": 0.5, "nitrogen": 0}, "what": "one cell of amorphous Al₂Hf₂O₇", "formula": "Al20Hf20O70", "method": "Quenched from the melt with the learned potential PET-MAD, which also gave the vibrations, and relaxed with its cell in r²SCAN (our DFT code). The gap with vibrations is from one snapshot, so its difference from the gap at rest is noisy. A gap is at Γ. It passes over one filled level for every 20 anions, and up to as many empty ones that are spread over fewer than ten atoms. The optical permittivity is from r²SCAN in VASP.", "check_against_measurements": {"summary": "This method failed its check, against internal photoemission from one group on 12 channels and photoemission from seven groups on silicon. Between channels, a change in the insulator's conduction edge over the channel's valence edge was 0.68 eV off (root mean square), where 0.5 was allowed and predicting no change gives 0.70. A change of insulator was 0.69 eV off for electrons, against 0.64, and 0.87 for holes, against 0.92. Without silica, both were about twice as far off as predicting no change. Against internal photoemission, the conduction edges of insulators other than silica lay 0.5 eV too low on silicon, on average, and 0.5 eV too high on germanium. Barriers for holes were 0.7 eV too high on average, and Al₂O₃'s and HfO₂'s on silicon 0.9 to 2.3 eV too high. Nine of the alloy channels weren't compared, SiGe among them. The channel's gap, which the barrier for electrons subtracts, is unchecked, as are the density, the permittivity and the bonds.", "properties": {}}, "caveats": ["By our own rule, a cell is partly crystallised if its cations' strongest Bragg peak is over half a perfect crystal's. Glassy ones have 0.15 to 0.4 of it, and some lie between.", "The hybrid's gaps of these glasses can miss those of real films by about 2 eV either way. Silica's is 9.9 eV against a measured 8.9 (Afanas'ev and Stesmans, 2000)."], "quench_ps": 14.1, "partly_crystallised": false, "density_g_cm3": 6.654, "optical_permittivity_zz": 3.589, "gap_ev": {"r2scan": 4.716, "hse06": 5.81, "dielectric_dependent_pbe0": 6.842, "dielectric_dependent_pbe0_with_vibrations": 6.461}, "cations": {"Al": {"anions_around": 4.6, "median_bond_angstrom": 1.819}, "Hf": {"anions_around": 6.3, "median_bond_angstrom": 2.101}}, "largest_force_left_ev_angstrom": 0.022, "structure_from_learned_potential": {"lattice_angstrom": [[11.009, 0.0, 0.0], [0.0, 11.009, 0.0], [0.0, 0.0, 11.009]], "sites_fractional": [["Hf", 0.6261, 0.7214, 0.8617], ["O", 0.4359, 0.7488, 0.5163], ["O", 0.5634, 0.614, 0.722], ["Hf", 0.0367, 0.3309, 0.1599], ["Al", 0.4971, 0.4981, 0.6372], ["Hf", 0.9036, 0.743, 0.6022], ["O", 0.0018, 0.2458, 0.309], ["Al", 0.3671, 0.474, 0.8909], ["Al", 0.324, 0.3226, 0.0655], ["O", 0.5106, 0.3482, 0.5668], ["Al", 0.9129, 0.77, 0.9393], ["O", 0.3918, 0.6267, 0.9227], ["O", 0.9814, 0.8026, 0.4378], ["Al", 0.5022, 0.1413, 0.1474], ["Al", 0.3965, 0.2806, 0.6633], ["Al", 0.4752, 0.314, 0.3992], ["O", 0.8811, 0.2659, 0.5972], ["O", 0.7261, 0.8748, 0.2821], ["Al", 0.093, 0.8413, 0.7802], ["O", 0.0664, 0.507, 0.1743], ["O", 0.1843, 0.7573, 0.6018], ["O", 0.8484, 0.3463, 0.1333], ["O", 0.5321, 0.7597, 0.0359], ["Hf", 0.8742, 0.2917, 0.7985], ["O", 0.24, 0.0603, 0.2755], ["O", 0.9019, 0.6073, 0.9609], ["Al", 0.136, 0.7646, 0.4211], ["O", 0.0422, 0.2113, 0.7562], ["O", 0.7561, 0.7299, 0.7087], ["O", 0.5977, 0.2342, 0.0631], ["O", 0.5367, 0.8468, 0.7538], ["O", 0.6586, 0.5733, 0.9743], ["O", 0.2514, 0.884, 0.413], ["O", 0.4504, 0.4029, 0.775], ["Hf", 0.7995, 0.517, 0.0882], ["Hf", 0.3653, 0.0591, 0.4077], ["O", 0.7649, 0.8438, 0.9104], ["O", 0.8705, 0.0552, 0.4675], ["O", 0.3844, 0.9863, 0.5871], ["O", 0.9875, 0.9817, 0.2593], ["Al", 0.9946, 0.1021, 0.3689], ["O", 0.1425, 0.504, 0.7689], ["O", 0.8993, 0.4623, 0.7257], ["O", 0.0976, 0.1249, 0.5038], ["Hf", 0.6148, 0.7361, 0.5805], ["Hf", 0.7021, 0.3005, 0.5437], ["O", 0.9961, 0.7071, 0.7865], ["O", 0.3357, 0.2263, 0.4939], ["Hf", 0.5407, 0.8565, 0.2021], ["O", 0.5417, 0.671, 0.2778], ["Al", 0.9399, 0.4336, 0.5672], ["O", 0.2412, 0.2894, 0.6908], ["O", 0.5676, 0.5658, 0.4947], ["Al", 0.1794, 0.2582, 0.5437], ["O", 0.1691, 0.695, 0.0239], ["O", 0.6569, 0.9159, 0.5556], ["Hf", 0.1764, 0.5595, 0.5947], ["O", 0.6873, 0.3139, 0.7288], ["O", 0.1824, 0.962, 0.083], ["O", 0.7646, 0.6998, 0.4704], ["O", 0.5114, 0.9631, 0.3563], ["O", 0.3497, 0.5251, 0.5804], ["O", 0.3312, 0.6028, 0.1891], ["Al", 0.9927, 0.5409, 0.8379], ["O", 0.8283, 0.0705, 0.0327], ["O", 0.9924, 0.5935, 0.5611], ["O", 0.4432, 0.4205, 0.0291], ["O", 0.2097, 0.6214, 0.4137], ["O", 0.2193, 0.2935, 0.1765], ["Al", 0.7704, 0.0073, 0.895], ["Hf", 0.697, 0.0289, 0.3898], ["Hf", 0.9594, 0.0853, 0.6346], ["Hf", 0.3931, 0.6029, 0.3847], ["O", 0.0047, 0.9051, 0.9053], ["O", 0.0048, 0.3836, 0.9114], ["Al", 0.2182, 0.1255, 0.1276], ["Hf", 0.9947, 0.9916, 0.07], ["O", 0.8423, 0.0872, 0.7723], ["Al", 0.7558, 0.2075, 0.1049], ["O", 0.8284, 0.621, 0.2392], ["Al", 0.219, 0.8995, 0.233], ["O", 0.9199, 0.8158, 0.099], ["O", 0.5558, 0.0007, 0.1088], ["O", 0.8105, 0.4479, 0.4757], ["Al", 0.3184, 0.8413, 0.5624], ["Hf", 0.3097, 0.785, 0.9819], ["O", 0.1221, 0.7658, 0.2538], ["Al", 0.139, 0.337, 0.8145], ["O", 0.2439, 0.8497, 0.829], ["O", 0.7285, 0.1399, 0.2552], ["O", 0.3573, 0.8454, 0.1724], ["O", 0.6222, 0.1367, 0.5277], ["O", 0.0967, 0.3948, 0.5311], ["O", 0.2521, 0.3646, 0.9277], ["O", 0.4671, 0.167, 0.7442], ["Hf", 0.551, 0.0111, 0.6779], ["O", 0.3642, 0.1654, 0.0608], ["O", 0.7629, 0.2756, 0.9373], ["O", 0.6277, 0.0662, 0.8493], ["Hf", 0.5893, 0.2469, 0.8722], ["Hf", 0.8882, 0.7959, 0.2762], ["Al", 0.1694, 0.6272, 0.1699], ["O", 0.6447, 0.4887, 0.1865], ["O", 0.4603, 0.1848, 0.2992], ["O", 0.6326, 0.3556, 0.3811], ["Hf", 0.6954, 0.538, 0.3629], ["O", 0.9992, 0.9076, 0.6607], ["O", 0.0685, 0.1627, 0.0674], ["O", 0.4015, 0.4362, 0.341], ["Hf", 0.5051, 0.5809, 0.1055]]}, "structure_after_r2scan": {"lattice_angstrom": [[11.229, -0.155, 0.367], [-0.155, 10.964, -0.33], [0.367, -0.33, 10.623]], "sites_fractional": [["Hf", 0.6299, 0.7179, 0.8519], ["O", 0.4237, 0.7369, 0.5284], ["O", 0.5509, 0.6187, 0.6991], ["Hf", 0.0372, 0.3412, 0.1832], ["Al", 0.4773, 0.4972, 0.6184], ["Hf", 0.9048, 0.7203, 0.5828], ["O", 0.9819, 0.2579, 0.3349], ["Al", 0.3789, 0.4855, 0.904], ["Al", 0.338, 0.3804, 0.1347], ["O", 0.4986, 0.3388, 0.555], ["Al", 0.9074, 0.7786, 0.9283], ["O", 0.4321, 0.6391, 0.9237], ["O", 0.9882, 0.7799, 0.4139], ["Al", 0.4982, 0.1513, 0.1577], ["Al", 0.3792, 0.275, 0.6781], ["Al", 0.4933, 0.3217, 0.3834], ["O", 0.8656, 0.2512, 0.5892], ["O", 0.7167, 0.8649, 0.2808], ["Al", 0.0921, 0.8236, 0.7499], ["O", 0.0775, 0.5168, 0.1721], ["O", 0.1603, 0.7392, 0.5984], ["O", 0.849, 0.3511, 0.1619], ["O", 0.5956, 0.7551, 0.0469], ["Hf", 0.8725, 0.287, 0.7931], ["O", 0.2602, 0.0494, 0.2678], ["O", 0.9013, 0.6151, 0.9587], ["Al", 0.1472, 0.7675, 0.4093], ["O", 0.0294, 0.1916, 0.7281], ["O", 0.7466, 0.7232, 0.689], ["O", 0.6169, 0.2421, 0.0967], ["O", 0.5063, 0.8553, 0.8156], ["O", 0.6648, 0.5619, 0.9425], ["O", 0.2512, 0.8885, 0.4506], ["O", 0.4202, 0.4245, 0.757], ["Hf", 0.7958, 0.4925, 0.0512], ["Hf", 0.354, 0.0482, 0.4302], ["O", 0.7687, 0.8549, 0.8996], ["O", 0.8596, 0.0232, 0.4639], ["O", 0.3915, 0.981, 0.6133], ["O", 0.9956, 0.9919, 0.2485], ["Al", 0.9807, 0.1054, 0.3723], ["O", 0.1416, 0.5238, 0.7714], ["O", 0.9024, 0.4525, 0.7188], ["O", 0.0769, 0.1093, 0.5021], ["Hf", 0.6083, 0.727, 0.5585], ["Hf", 0.6944, 0.2946, 0.5499], ["O", 0.9788, 0.7003, 0.7689], ["O", 0.3041, 0.1963, 0.5432], ["Hf", 0.547, 0.8652, 0.1968], ["O", 0.5037, 0.6908, 0.266], ["Al", 0.9408, 0.4071, 0.5523], ["O", 0.228, 0.2892, 0.7415], ["O", 0.5631, 0.5563, 0.4603], ["Al", 0.1476, 0.2287, 0.6043], ["O", 0.2043, 0.6986, 0.9933], ["O", 0.6399, 0.9072, 0.5802], ["Hf", 0.1676, 0.5439, 0.578], ["O", 0.677, 0.3184, 0.7384], ["O", 0.1921, 0.9855, 0.0548], ["O", 0.7665, 0.6926, 0.4473], ["O", 0.5063, 0.9559, 0.37], ["O", 0.3404, 0.5066, 0.5462], ["O", 0.3323, 0.5602, 0.162], ["Al", 0.9861, 0.5451, 0.8265], ["O", 0.8338, 0.0894, 0.0426], ["O", 0.9935, 0.5678, 0.5333], ["O", 0.4711, 0.4141, 0.0093], ["O", 0.2137, 0.6186, 0.3984], ["O", 0.2125, 0.3056, 0.2106], ["Al", 0.7545, 0.0185, 0.9147], ["Hf", 0.6846, 0.0133, 0.411], ["Hf", 0.9381, 0.0568, 0.6302], ["Hf", 0.3889, 0.591, 0.3727], ["O", 0.0202, 0.8993, 0.8918], ["O", 0.9994, 0.3899, 0.9109], ["Al", 0.2281, 0.1489, 0.1358], ["Hf", 0.0046, 0.0051, 0.0601], ["O", 0.8282, 0.091, 0.7837], ["Al", 0.7599, 0.2093, 0.1515], ["O", 0.8389, 0.6116, 0.2196], ["Al", 0.2373, 0.9065, 0.1829], ["O", 0.9202, 0.8279, 0.0917], ["O", 0.5613, 0.0139, 0.1133], ["O", 0.807, 0.441, 0.4849], ["Al", 0.3101, 0.8356, 0.5983], ["Hf", 0.3369, 0.7989, 0.93], ["O", 0.1658, 0.7728, 0.2368], ["Al", 0.1527, 0.383, 0.856], ["O", 0.2518, 0.8454, 0.7728], ["O", 0.738, 0.1344, 0.2933], ["O", 0.3746, 0.8513, 0.1128], ["O", 0.6193, 0.1277, 0.5577], ["O", 0.0973, 0.3698, 0.5489], ["O", 0.2509, 0.4163, 0.9749], ["O", 0.4625, 0.1856, 0.7717], ["Hf", 0.5367, 0.0167, 0.7103], ["O", 0.3757, 0.2043, 0.0814], ["O", 0.7607, 0.3319, 0.9438], ["O", 0.6199, 0.086, 0.8768], ["Hf", 0.5843, 0.2697, 0.903], ["Hf", 0.8772, 0.7864, 0.268], ["Al", 0.1874, 0.6278, 0.14], ["O", 0.6491, 0.5006, 0.1761], ["O", 0.4595, 0.1758, 0.3229], ["O", 0.6468, 0.3455, 0.3688], ["Hf", 0.7234, 0.518, 0.351], ["O", 0.9861, 0.8875, 0.6477], ["O", 0.0782, 0.1803, 0.0746], ["O", 0.4196, 0.4171, 0.2907], ["Hf", 0.5259, 0.5894, 0.0946]]}, "run_times": ["r²SCAN and HSE06 on the channel's crystal in our DFT code (8 atoms): 52 s on 16 vCPUs (AMD EPYC).", "melt, quench and vibrations of the glass with PET-MAD, 6 runs (110 atoms): 1,183 to 3,055 s each on 4 vCPUs (AMD EPYC, Intel Xeon).", "r²SCAN relaxation of the glass in our DFT code, 6 runs (110 atoms): 103 to 421 s each on 16 vCPUs (AMD EPYC, Intel Xeon).", "levels of the glass in our DFT code, once with HSE06 and twice with dielectric-dependent PBE0, 6 runs (110 atoms): 289 to 497 s each on 16 vCPUs (AMD EPYC).", "melt and quench of the insulator on the channel with PET-MAD, 10 runs (265 atoms): 637 to 1,677 s each on 16 vCPUs (AMD EPYC, Intel Xeon).", "r²SCAN relaxation of the stack in our DFT code, 10 runs (265 atoms): 443 to 1,024 s each on 16 vCPUs (AMD EPYC, Intel Xeon)."]}